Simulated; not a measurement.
{"formula": "La3BiTe6", "space_group": "Cmc2_1", "property": "electric field gradients and quadrupole couplings", "method": {"name": "r²SCAN+rVV10", "program": "dft", "known_error": "In our tests on 74 crystals, 83 quadrupole couplings of various elements lay typically 10% from the measured ones, and within 25% four times in five, though small ones can be far off."}, "notes": ["The gradients are for atoms at rest. Vzz is the tensor's principal value of largest size. A coupling is the size of eQVzz/h, for the isotope's tabulated quadrupole moment Q (Stone, IAEA, INDC(NDS)-0833, 2021, and for Bi arXiv:2503.19488). A site's number counts its element's sites in the structure's order. The gradients are calculated with harder PAW data than usual, which can change the gradients at elements other than Bi by about a tenth.", "Spin–orbit coupling is left out, which can move the gradients at and beside Bi and Te. In our tests it moved some heavy elements' by next to nothing, and Bi's in Bi₂Se₃ by over half.", "The remaining notes are on the crystal's structure and ground state.", "The ground state's band edges weren't searched for again with spin–orbit coupling, so its gap with that may be too wide. The ground state's two gaps alone don't show whether spin–orbit coupling has inverted the bands.", "Without spin–orbit coupling, the gap in r²SCAN+rVV10 of a compound of Pb, Bi or Po can be far wider than the real one, as it is in PbTe and Bi₂Te₃.", "With spin–orbit coupling a gap in r²SCAN+rVV10 is usually too narrow, unless the bands are inverted, so it needn't be nearer the real one than the gap without."], "caution": "Some of these results are doubtful; see the notes after them.", "values": {"sites": {"La1": {"Vzz_1e21_V_per_m2": 3.84, "asymmetry": 0.12, "isotope": "139La", "quadrupole_coupling_size_MHz": 19.1, "highest_NQR_line_MHz": 4.09}, "La2": {"Vzz_1e21_V_per_m2": -6.24, "asymmetry": 0.31, "isotope": "139La", "quadrupole_coupling_size_MHz": 31.1, "highest_NQR_line_MHz": 6.6}, "Bi": {"Vzz_1e21_V_per_m2": 3.6, "asymmetry": 0.89, "Vzz_axis": "at 66° to its shortest bond (to Te)", "isotope": "209Bi", "quadrupole_coupling_size_MHz": 36.7, "highest_NQR_line_MHz": 5.71}, "Te1": {"Vzz_1e21_V_per_m2": 29.7, "asymmetry": 0.06}, "Te2": {"Vzz_1e21_V_per_m2": 19.5, "asymmetry": 0.21}, "Te3": {"Vzz_1e21_V_per_m2": 2.81, "asymmetry": 0.25}, "Te4": {"Vzz_1e21_V_per_m2": 43.1, "asymmetry": 0.25}}}, "structure": {"cell": {"a": 12.348, "b": 15.447, "c": 7.78}, "sites": [["La", "4a", 0, 0.094, 0], ["La", "8b", 0.182, 0.4009, 0.1134], ["Bi", "4a", 0, 0.3233, 0.6282], ["Te", "4a", 0, 0.2648, 0.2577], ["Te", "4a", 0, 0.4946, 0.8697], ["Te", "8b", 0.1655, 0.0367, 0.3034], ["Te", "8b", 0.1703, 0.2362, 0.8277]], "relaxed_in": "r²SCAN+rVV10", "starting_structure": "a calculated one from the Alexandria database"}, "ground_state": {"method": "r²SCAN+rVV10", "program": "dft", "energy_above_hull_meV_per_atom": 87, "magnetic_order": "none"}, "notes_on_the_results": {"notes": ["By Löwdin's projections, Bi's p orbital along the axis of Vzz holds 0.88 electrons, and the two across it 0.85 each on average. These counts move charge from anions to cations, so they compare only between sites with like neighbours, and to about 0.03 electron. In our tests an imbalance of under 0.2 electron followed the gradient poorly.", "Where the asymmetry is near 1, Vzz's sign and axis say little."]}, "run_times": {"this_property": ["r²SCAN+rVV10 single point with electric field gradients (20 atoms, 54 k-points, 800 eV cutoff): 2.2 min on 16 vCPUs (Intel Xeon).", "r²SCAN+rVV10 single point (20 atoms, 54 k-points): 43 s on 16 vCPUs (AMD EPYC).", "Together these used 46 vCPU-minutes."]}}